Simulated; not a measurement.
{"formula": "Ba8Pt2AuIn", "space_group": "P2/m", "property": "plasma frequency and Fermi velocity", "method": {"name": "r²SCAN", "program": "The DFT code and BoltzTraP2 26.3.1", "known_error": "In our tests on 28 metals, its plasma frequencies missed the measured ones by 13% in the median and were mostly too high, most of all in the magnets Fe and FeSn, at 1.7 and 2.6 times the measured."}, "notes": ["BoltzTraP2 interpolated the bands from 280 irreducible k-points. The sums over the Fermi surface are at 300 K, without spin–orbit coupling. The plasma frequency is Drude's, unscreened. All electrons are taken to have one mean free path λ, which isn't calculated. Correlations that make electrons heavier are left out."], "values": {"plasma_frequency_eV": 1.66, "rms_fermi_velocity_1e5_m_per_s": 2.51, "resistivity_times_mean_free_path_1e-16_ohm_m2": 49.4, "lowest_plasma_frequency_eV": 1.4, "highest_plasma_frequency_eV": 1.84, "resistivity_times_mean_free_path_along_best_axis_1e-16_ohm_m2": 41.9, "resistivity_times_mean_free_path_along_worst_axis_1e-16_ohm_m2": 64.4}, "structure": {"cell": {"a": 7.675, "b": 9.67, "c": 7.868, "beta": 90.65}, "sites": [["Ba", "2m", 0.2127, 0, 0.8249], ["Ba", "2n", 0.2073, 0.5, 0.837], ["Ba", "4o", 0.2665, 0.2348, 0.3056], ["Pt", "2i", 0, 0.2468, 0], ["Au", "1g", 0.5, 0, 0.5], ["In", "1h", 0.5, 0.5, 0.5]], "relaxed_in": "r²SCAN", "starting_structure": "a calculated one from the Alexandria database"}, "ground_state": {"method": "r²SCAN", "program": "dft", "energy_above_hull_meV_per_atom": 62, "magnetic_order": "none"}, "notes_on_the_results": {"notes": ["The plasma frequency is 1.84 eV along [10−1], 1.72 along b and 1.40 at 3° from [101], with a root mean square of 1.66. On their own k-mesh, these sums have 0.82 states per eV and atom at the Fermi level.", "The resistivity times λ is 41.9 × 10⁻¹⁶ Ω m² at 6° from [10−1], 46.7 along b and 64.4 at 8° from [101], with a harmonic mean of 49.4."]}, "run_times": {"this_property": ["r²SCAN single point with band energies, 5 runs (12 atoms, 72 k-points): from 10 s (bands at 40 k-points) to 84 s (bands at 320 k-points) on 16 vCPUs, summing to 3.2 min.", "BoltzTraP2, band interpolation and Boltzmann transport, 3 runs (12 atoms, 6 bands): from 3 s (40 irreducible k-points) to 3 s (280 irreducible k-points) on 4 vCPUs (AMD EPYC), summing to 9 s.", "Together these used 51 vCPU-minutes."]}}